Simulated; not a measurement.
{"title": "HCl breaking the Zr–N back bond of (*N)₂ZrF₂, on β-Si₃N₄(0001) with 6.0 NH₂ and 6.0 NH per nm² (after 1 HF)", "sort": "cleavage of a back bond", "process": "chemical etching, by neutral molecules or atoms in a vacuum, with no ions, light or solvent", "equation": "(*N)₂ZrF₂ + HCl(g) → (*N)ZrClF₂ + *NH", "notation": "A star marks an atom that is bound to the rest of the solid, a dot a dangling bond, and (g) one molecule or atom in the gas.", "surface": "β-Si₃N₄(0001) with 6.0 NH₂ and 6.0 NH per nm². Zr took the place of the reacting Si atom. On the reacting Zr atom, F took the place of NH₂. The surface had already been through (*N)₂(*NH)ZrF + HF(g) → (*N)₂ZrF₂···*NH₂. Each earlier step gave the lowest such product that a search found, whatever its barrier. The reacting atom also has a dative bond to *NH, which the step's equation leaves out. The reacting atom also has a dative bond to *NH, which the step's equation leaves out. The reacting atom also has a dative bond to *NH₂, which the step's equation leaves out.", "molecules": ["HCl, hydrogen chloride"], "series": [{"series": "A molecule breaks one of a surface atom's bonds (the proton's relay: none; the surface: β-Si₃N₄(0001) with 6.0 NH₂ and 6.0 NH per nm²; the site: 1; the bond: to *N (a back bond); the atom's end groups: F₂; the atom's bonds to the solid: 2; the earlier steps: 1 × HF; the reacting element: Zr)", "what_changes": "the etchant", "here": "HCl"}, {"series": "A molecule breaks one of a surface atom's bonds (the etchant: HCl; the proton's relay: none; the surface: β-Si₃N₄(0001) with 6.0 NH₂ and 6.0 NH per nm²; the site: 1; the bond: to *N (a back bond); the atom's end groups: F₂; the atom's bonds to the solid: 2; the earlier steps: 1 × HF)", "what_changes": "the reacting element", "here": "Zr"}, {"series": "A molecule breaks one of a surface atom's bonds (the etchant: HCl; the proton's relay: none; the surface: β-Si₃N₄(0001) with 6.0 NH₂ and 6.0 NH per nm²; the site: 1; the atom's end groups at first: F; the reacting element: Zr; the kind of bond: one to the solid; the earlier steps' gas: HF)", "what_changes": "the number of earlier steps on that atom", "here": "1, (*N)₂ZrF₂, bond to *N (a back bond)"}], "method": {"slab": "The slab was cut from the bulk crystal, with five atomic planes. Its lowest layers are held at the bulk's places, and their cut bonds are capped with H. Its top was annealed with the learned potential PET-MAD-S 1.6, and r²SCAN+rVV10 then chose among several forms. For this record DFT relaxed all but the 60 held atoms of the slab's 159 (ZrSi₄₄N₆₈H₄₄F₂), in a periodic cell of 13.16 by 13.16 Å at 120° (1.50 nm²) that is 25 Å high. The cell's sides and the held atoms' places were set beforehand, with our DFT code, another plane-wave PAW code.", "dft": "Plane-wave PAW DFT in VASP 6.6.1, with a cutoff of 500 eV, the Γ point alone, Gaussian smearing of 0.01 eV and a dipole correction. Each gas is one molecule in a box, at the same cutoff. The PAW datasets are VASP's Cl_h, F_GW_new, H_GW, N_GW_new, Si and Zr_sv_GW, whose projectors are applied in real space on slabs. Structures were converged on r²SCAN+rVV10's own forces, to 0.03 eV/Å unless a doubt says otherwise, by our optimiser, in which a learned potential only chooses the next point. Each energy is then a single point from a fresh start, with its total moment held at a whole number. Where a closed shell on a slab had orbitals that polarise easily, or a narrow gap, a start with opposed moments was tried too, and a triplet if that won, if the gap was narrow or, in r²SCAN+rVV10, if one atom had filled and empty levels close together. A molecule with a small gap was tried at other total moments. Other methods began from r²SCAN+rVV10's moments, and on a slab kept an open shell's total. The lowest state is given, and that search can miss a lower one. The values in HSE06-D3(BJ), rev-vdW-DF2 and RPBE are such single points on r²SCAN+rVV10's structures, and not those methods' own minima or saddles. RPBE has no dispersion term, so can put a state that dispersion binds, as it does a large adsorbed molecule, far too high. Short launches in RPBE start each run, seed its spins, and print the charges of r²SCAN+rVV10's orbitals, which they then hold still. Their energies and forces, of which VASP can warn, aren't used. HSE06's exact exchange is on VASP's coarser grid (PRECFOCK = Fast), which by an estimate puts about 1% of such cases off by 0.02 to 0.05 eV, or over 10% of a small value.", "search": "Paths were searched with the potential PET-MAD (PET-MAD-S 1.6, learned from r²SCAN without spin), with D3(BJ) added. From 2 choices of reacting atoms it relaxed 128 poses with the bonds half made, tried to climb from 8 of them to saddles, and drove the bonds from 42 other starts, and found 19 paths, repeats included. 2 of the lowest paths were then tried in DFT. The record gives one that runs downhill from the gas if there is one, and otherwise the lowest, preferring those without side reactions. A lower path, or another reaction altogether, may exist. Any barrier between the gas and the path's start wasn't searched for in DFT. Beside those counts, a second search from 25 new starts, with another learned potential, offered DFT no further path. The lowest product was also sought by a second search, from new starts. Adsorbed forms were then sought again, by 226 relaxations on PET-MAD, this time also keeping those in which a proton passes to a base. Some began on the nearby NH₂ groups, which was only tried for hydrogen halides. DFT relaxed 3 of the new forms, which gave the adsorbed complex.", "zero_point_terms": "They are harmonic, from the vibrations of 6 atoms at and around the reacting bonds, with all the others held. DFT's are from central differences of 0.03 Å, which soften the turning of an X–H, so that a free H₂'s or HF's reads up to about 200i cm⁻¹. "}, "known_errors": ["Where 17 saddles from the same search were set against experiments, mostly for small molecules on silicon and metals, r²SCAN+rVV10's energy from the gas was off by 0.38 eV on average (70% of their mean size), and too low in 16. Against seven measured activation energies of eliminations from silanes, halodisilanes and germanes in the gas, r²SCAN+rVV10 with zero-point terms was off by 0.18 eV on average (8%), and missed our mark on the changes between like reactions (0.28 eV off, or about 100% of their mean size). On those molecules ωB97M-V (7%) and CCSD(T) (5%) met our marks. The highest step of one atom's removal didn't predict the measured activation energies of eight whole etches of Si and SiO₂, and missed our mark. Three of those, all by halogens or their atoms, had a stage for which no path to a stable product was found, and the other five were off by 0.8 eV on average (about 80%). These checks, and any counts of repeated searches, are from calculations in our DFT code, another code. The quickest 26 of 28 steps that were searched afresh in both codes had the same sort of outcome, though in one a search found only a part of the path. Their r²SCAN+rVV10 barriers and other energies differed by a mean 0.018 eV (under 2%), and by at most 0.05 eV but for two reaction energies (0.13 and 0.28 eV), whose searches probably found different products. The other 2 weren't compared.", "In a random 44 steps with a whole barrier, a harder search from another seed moved that by a mean 0.04 eV (3%), and lowered no highest saddle by over 0.05 eV, but in two it found only a barrier 0.3 or 0.5 eV (5 or 48%) higher. Of eight with a partial or stray path, it lowered one by 1.05 eV (75% of those barriers' mean). Of 11 with no barrier, it gave a saddle in one. ", "Energies are electronic ones, extrapolated to no smearing, with no zero-point, thermal or entropy terms and no spin–orbit coupling. They hold for this slab and coverage, and the slab's size wasn't varied for this case.", "A lower adsorbed form may still lie nearby. ", "A surface that earlier steps prepared may not be in its lowest form. "], "doubts": ["The crystal's own narrow channels run straight through the slab, to its held back.", "Some of these results are doubtful; see the notes after them."], "reacting_bonds": {"mechanism_searched": "The reacting Zr atom gains Cl, and the N atom from which it parts gains H.", "site_and_mechanism": "directly", "bonds_to_form": ["Zr85–Cl160", "N94–H161"], "bonds_to_break": ["Cl160–H161", "Zr85–N94"]}, "outcome": "No saddle was found, and the barrier is unknown. The atoms were dragged into the product's bonding, and fell out of it when they were let go.", "values": [{"quantity": "barrier", "definition": "No saddle was found, in r²SCAN+rVV10. The other methods didn't test that.", "eV": null}, {"quantity": "adsorption energy", "definition": "The energy of the adsorbed complex less that of the reactants apart. It's negative where the gas binds, and includes a proton's move to a base. Only places near the reacting sites were searched.", "eV": {"r²SCAN+rVV10": -1.21, "HSE06-D3(BJ)": -1.22, "rev-vdW-DF2": -1.12, "RPBE": -0.53}, "agreement": "The slab's 3 methods with dispersion agree on the sign, and span 0.10 eV, or 8% of r²SCAN+rVV10's value. RPBE, without dispersion, has the same sign as r²SCAN+rVV10.", "zero_point_term_to_add_eV": {"r²SCAN+rVV10": 0.18}}, {"quantity": "reaction energy to the lowest product found", "definition": "The same equation's energy, to the lowest product of a separate search over sites and conformers, which a learned potential proposed and DFT relaxed. No path to that product was calculated. This case's series take this value. Its route or site: directly. In it N79 is bonded to H161, Si43 and Si67; Zr85 is bonded to F158, F157, N94, N148, N99, Cl160 and Si91; Cl160 is bonded to Zr85; H161 is bonded to N79. The lowest product also has Zr85–N148 formed, and Zr85–N100 and Zr85–N103 parted, which its energy includes.", "eV": {"r²SCAN+rVV10": -1.24, "HSE06-D3(BJ)": -1.22, "rev-vdW-DF2": -1.12, "RPBE": -0.98}, "agreement": "The slab's 3 methods with dispersion agree on the sign, and span 0.12 eV, or 10% of r²SCAN+rVV10's value. RPBE, without dispersion, has the same sign as r²SCAN+rVV10."}], "notes": ["In the adsorbed complex a proton is already shared or has passed to a base, and no other bond has changed."], "states": {"about": "All of these are r²SCAN+rVV10's, unless a key names another method. An atom's number is its place in the cell, and a bonded neighbour is any atom within about 1.3 times the sum of the covalent radii, which at a saddle can be a mere contact. Energies count from the surface before the step, with any arriving gas far away. Stiff vibrations are the harmonic ones above 1300 cm⁻¹, of the atoms around the reacting bonds alone. A slab's gap and edges are those of the whole thin slab at its k-points, surface states and underside included, so they aren't the material's own. Where a molecule has no bound empty level, its LUMO is a state of its box. The dipole is the whole cell's, and is positive where its positive end is on top. Bader's charges are from VASP's smooth valence density, in basins that critic2 found, and in tests lay up to 0.23 e from those of our DFT code (about 6% of Si's, and 10% of H's). ", "in_order": [{"state": "the surface before the step", "is": "a minimum", "lengths_Å": {"Zr85–N94": 2.12}, "bonded_neighbours_Å": {"Zr85": "F157 2.00, F158 2.01, N79 2.10, N94 2.12, N99 2.30, N103 2.76, N100 2.79", "N94": "Si91 1.71, Si88 1.72, Zr85 2.12"}, "bader_charges_e": {"Zr85": 2.6, "N94": -2.14}, "gap_eV": {"r²SCAN+rVV10": 3.81, "HSE06-D3(BJ)": 4.49}, "band_edges_from_the_vacuum_eV": {"r²SCAN+rVV10": {"highest_filled": -4.74, "lowest_empty": -0.93}, "HSE06-D3(BJ)": {"highest_filled": -5.35, "lowest_empty": -0.86}}, "dipole_e_Å": 0.34}, {"state": "the arriving gas", "is": "a molecule of HCl", "lengths_Å": {"Cl160–H161": 1.28}, "stiff_vibrations_per_cm": [2979], "bonded_neighbours_Å": {"Cl160": "H161 1.28", "H161": "Cl160 1.28"}, "bader_charges_e": {"Cl160": -0.3, "H161": 0.3}, "homo_lumo_gap_eV": {"r²SCAN+rVV10": 7.79, "HSE06-D3(BJ)": 8.3}}, {"state": "the adsorbed complex", "is": "a minimum off the path, the lowest that was found before the step's heavy atoms react, which may lie at another site", "energy_eV": -1.21, "lengths_Å": {"Cl160–H161": 3.37, "H161–N150": 1.02, "Cl160–H156": 1.95}, "stiff_vibrations_per_cm": [3342], "bonded_neighbours_Å": {"N150": "H161 1.02, H153 1.04, H156 1.06, Si93 1.83", "H156": "N150 1.06", "Cl160": "none", "H161": "N150 1.02"}, "bader_charges_e": {"N150": -1.56, "H156": 0.54, "Cl160": -0.77, "H161": 0.47, "sum over the atoms from the gas": -0.31}, "gap_eV": {"r²SCAN+rVV10": 3.8, "HSE06-D3(BJ)": 4.8}, "dipole_e_Å": -0.26, "other_bonds_since_the_reactants": "N150–H161 formed"}, {"state": "the path's start", "is": "a minimum", "energy_eV": -1.26, "lengths_Å": {"Zr85–Cl160": 2.64, "N94–H161": 1.04, "Cl160–H161": 2.24, "Zr85–N94": 2.52}, "stiff_vibrations_per_cm": [3209], "bonded_neighbours_Å": {"Zr85": "F158 1.96, F157 1.99, N79 2.15, N99 2.28, N94 2.52, N103 2.53, Cl160 2.64, Si67 2.94", "N94": "H161 1.04, Si88 1.78, Si91 1.78, Zr85 2.52", "Cl160": "Zr85 2.64", "H161": "N94 1.04"}, "bader_charges_e": {"Zr85": 2.62, "N94": -1.98, "Cl160": -0.74, "H161": 0.46, "sum over the atoms from the gas": -0.28}, "gap_eV": {"r²SCAN+rVV10": 3.92, "HSE06-D3(BJ)": 4.8}, "dipole_e_Å": -0.08}, {"state": "the path's end", "is": "no minimum, but the point to which the atoms were dragged", "energy_eV": -1.1, "lengths_Å": {"Zr85–Cl160": 2.59, "N94–H161": 1.02, "Cl160–H161": 2.42, "Zr85–N94": 2.86}, "other_bonds_since_the_reactants": "Zr85–N100 parted"}]}, "structures": {"about": "Positions in Å of the reacting groups and the atoms that hold them, with the vacuum along +z. The minima and saddles are r²SCAN+rVV10's. The slab is periodic in its plane, so two bonded atoms may be printed a cell apart.", "the path's start": "Si67 2.70 -0.21 11.50; N79 1.91 1.29 11.56; Zr85 1.54 1.39 13.67; Si88 3.94 4.03 13.04; Si91 1.15 5.20 13.04; N94 2.21 3.80 13.37; N99 -0.37 2.48 13.08; N103 2.17 -0.96 12.98; F157 3.22 0.99 14.67; F158 0.19 0.19 14.42; Cl160 1.06 2.59 15.97; H161 2.16 3.78 14.40"}, "notes_on_the_results": {"doubts": ["The path's start is a minimum at -1.26 eV in r²SCAN+rVV10, in which Cl160–H161 parted already. No saddle was located for that, and the path covers only the way on from there."]}, "run_times": ["r²SCAN+rVV10 relaxation in VASP, with the learned potential PET-MAD choosing the steps (157 atoms): 1,132 s on 16 vCPUs (AMD EPYC).", "r²SCAN+rVV10 single point in VASP, after a rough start in RPBE, 19 runs (157 to 161 atoms): 287 to 775 s each on 32 vCPUs (AMD EPYC, Intel Xeon).", "search for the lowest product with the learned potential PET-MAD and D3(BJ), 4 runs (159 to 161 atoms): 600 to 1,207 s each on 16 vCPUs (AMD EPYC, Intel Xeon).", "r²SCAN+rVV10 relaxation in VASP, with the learned potential PET-MAD choosing the steps, 19 runs (157 to 161 atoms): 364 to 10,740 s each on 32 vCPUs (AMD EPYC, Intel Xeon).", "r²SCAN+rVV10 relaxation of a molecule in VASP, with the learned potential PET-MAD choosing the steps, 2 runs (2 atoms): 57 to 112 s each on 8 vCPUs (AMD EPYC).", "r²SCAN+rVV10 single point of a molecule in VASP, after a rough start in RPBE, 2 runs (2 atoms): 91 to 94 s each on 8 vCPUs (AMD EPYC).", "relaxations with the learned potential PET-MAD and D3(BJ) (159 atoms): 790 s on 8 vCPUs (AMD EPYC).", "search for the step's paths with the learned potential PET-MAD and D3(BJ) (161 atoms): 15,006 s on 16 vCPUs (AMD EPYC).", "starts for a second search with the learned potential PET-MAD and D3(BJ) (161 atoms): 539 s on 8 vCPUs (AMD EPYC).", "searches for saddles and their ends with a learned potential, and not DFT (161 atoms): 115 s on one shared H100.", "r²SCAN+rVV10 search for saddles and their ends in VASP, with the learned potential PET-MAD choosing the steps (161 atoms): 3,492 s on 32 vCPUs (AMD EPYC).", "first guesses at the step's saddles with the learned potential PET-MAD and D3(BJ) (161 atoms): 419 s on 16 vCPUs (AMD EPYC).", "relaxations with a learned potential, and not DFT (161 atoms): 59 s on one shared H100.", "checks of the proposed structures with the learned potential PET-MAD and D3(BJ) (161 atoms): 33 s on 8 vCPUs (AMD EPYC).", "rev-vdW-DF2 single point in VASP, after a rough start in RPBE, 4 runs (159 to 161 atoms): 201 to 288 s each on 16 vCPUs (AMD EPYC).", "RPBE single point in VASP, after a rough start in RPBE, 4 runs (159 to 161 atoms): 199 to 268 s each on 16 vCPUs (AMD EPYC, Intel Xeon).", "HSE06-D3(BJ) single point in VASP, after a rough start in RPBE, 4 runs (159 to 161 atoms): 439 to 742 s each on 32 vCPUs (AMD EPYC).", "rev-vdW-DF2 single point of a molecule in VASP, after a rough start in RPBE (2 atoms): 48 s on 8 vCPUs (AMD EPYC).", "RPBE single point of a molecule in VASP, after a rough start in RPBE (2 atoms): 26 s on 8 vCPUs (AMD EPYC).", "HSE06-D3(BJ) single point of a molecule in VASP, after a rough start in RPBE (2 atoms): 37 s on 8 vCPUs (AMD EPYC).", "r²SCAN+rVV10 force constants by finite differences in VASP (2 atoms): 359 s on 8 vCPUs (AMD EPYC).", "r²SCAN+rVV10 force constants by finite differences in VASP, 3 runs (159 to 161 atoms): 3,247 to 4,035 s each on 32 vCPUs (AMD EPYC).", "search for adsorbed complexes with the learned potential PET-MAD and D3(BJ), 2 runs (161 atoms): 682 to 998 s each on 16 vCPUs (AMD EPYC, Intel Xeon)."]}